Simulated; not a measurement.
{"formula": "RbCdAs", "space_group": "P6_3/mmc", "property": "effective masses", "method": {"name": "r²SCAN+rVV10 without spin–orbit coupling or phonons, as the bare bands' conductivity masses, averaged over each edge's carriers at 300 K", "program": "The DFT code and BoltzTraP2 26.3.1"}, "notes": ["A carrier's mass is the harmonic mean over directions.", "The distance to the next band is the least at one k-point, among the states within 0.1 eV of the edge.", "Spin–orbit coupling splits a degenerate valence top, and can make the holes' density-of-states mass lighter."], "caution": "Some of these results are doubtful; see the notes after them.", "structure": {"cell": {"a": 4.541, "c": 10.568}, "sites": [["Rb", "2a", 0, 0, 0], ["Cd", "2c", "1/3", "2/3", 0.25], ["As", "2d", "1/3", "2/3", 0.75]], "relaxed_in": "r²SCAN+rVV10", "starting_structure": "a calculated one from the Alexandria database"}, "values": {"electron_mass_mₑ": 0.033, "electron_masses_by_direction_mₑ": {"in the ab plane": 0.023, "along c": 0.35}, "electron_density_of_states_mass_mₑ": 0.048, "effective_density_of_conduction_states_at_300_K_per_cm3": 2.7e+17, "conduction_bottom_at": "Γ", "distance_to_the_next_conduction_band_eV": 0.49, "hole_mass_mₑ": 0.4, "hole_masses_by_direction_mₑ": {"in the ab plane": 0.27, "along c": 4.7}, "hole_density_of_states_mass_mₑ": 0.97, "effective_density_of_valence_states_at_300_K_per_cm3": 2.4e+19, "valence_top_at": "Γ", "distance_to_the_next_valence_band_eV": 0.0}, "ground_state": {"method": "r²SCAN+rVV10", "program": "dft", "energy_above_hull_meV_per_atom": 29, "magnetic_order": "none"}, "notes_on_the_results": {"notes": ["Two bands meet at the valence top, to within 5 meV.", "The gap of these bands, 0.18 eV, is well under HSE06's with spin–orbit coupling, 0.38, so a light band's mass is probably too light.", "The remaining notes are on the crystal's structure and ground state.", "The crystal lies 29 meV per atom above another structure of this formula, one built by analogy with a form of KCdAs, in space group P4/nmm.", "In r²SCAN+rVV10, a gap as narrow as this crystal's is often half the real one, or less."], "on_the_method": {"known_error": "These bands' gap is far from HSE06's, which our tests don't cover, and a light band's mass can then be off by a factor of two or more."}}, "run_times": {"this_property": ["r²SCAN+rVV10 single point with band energies, 4 runs (6 atoms, 147 k-points): from 10 s (bands at 44 k-points) to 21 s (bands at 84 k-points) on 4 vCPUs (Intel Xeon), summing to 56 s.", "r²SCAN+rVV10 single point with band energies, 2 runs (6 atoms, 147 k-points, bands at 320 k-points): 9 to 18 s each on 16 vCPUs (Intel Xeon).", "BoltzTraP2, band interpolation and Boltzmann transport (6 atoms, 6 bands, 188 irreducible k-points): 11 s on 4 vCPUs (Intel Xeon).", "Together these used 12 vCPU-minutes."]}}